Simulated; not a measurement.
{"formula": "ScPd2Sn2", "space_group": "Pmmn", "property": "optical response and colour of a metal", "method": {"name": "r²SCAN", "program": "dft", "known_error": "In our tests on 21 metals, its reflectance near 633 nm missed the measured one by 4 percentage points in the median, but by 19 to 28 in copper, TiN and AuAl₂, and in an earlier test by 38 in VN."}, "notes": ["The spectrum is that of independent particles, without local fields or spin–orbit coupling. The free electrons' damping isn't calculated, but taken as 0.1 eV. The transitions between bands are smeared by 0.1 eV, and their lifetimes, which would smooth peaks and dips, are left out.", "A reflectance is a flat surface's at normal incidence, and the colour is that of its mirror reflection in daylight. They and ε are means over polarisations. The film is free-standing and has that mean ε, and the sunlight is AM1.5G. The sphere is far smaller than the wavelength, and a value for a range is a mean over photon energy. The dip is the lowest clear local minimum from 390 to 750 nm, and its place is only rough.", "The lowest plasmon is taken as the first energy at which ε₁ rises through zero with an ε₂ under 2, or under 5 if that zero is sharp. The strongest peak of energy loss can lie far higher. Over 8 eV ε₁ often grazes zero, so the plasmon can be many eV wide, and another zero could have counted. Its energy hasn't been tested against measurement."], "structure": {"origin_choice": 2, "cell": {"a": 4.6, "b": 4.686, "c": 9.406}, "sites": [["Sc", "2a", 0.25, 0.25, 0.1736], ["Pd", "2b", 0.25, 0.75, 0.3307], ["Pd", "2b", 0.25, 0.75, 0.9914], ["Sn", "2a", 0.25, 0.25, 0.5023], ["Sn", "2a", 0.25, 0.25, 0.8334]], "relaxed_in": "r²SCAN", "starting_structure": "a calculated one from the Alexandria database"}, "values": {"unscreened_plasma_energy_of_free_electrons_eV": 3.86, "least_unscreened_plasma_energy_over_polarisations_eV": 2.27, "polarisation_of_plasmon_and_onset": "along a", "lowest_plasmon_eV": 13.14, "interband_onset_eV": null, "reflectance_percent": {"450 nm": 50, "550 nm": 51, "633 nm": 53, "650 nm": 54}, "permittivity_at_633_nm": {"ε1": 1.8, "ε2": 19}, "dip_in_reflectance": {"wavelength_nm": 410, "reflectance_percent": 43}, "interband_ε2": {"0.5 eV": 49, "0.75 eV": 30, "1 eV": 27, "1.25 eV": 23, "1.5 eV": 21, "2 eV": 19, "3 eV": 12, "5 eV": 8.0}, "colour_CIELAB": {"L*": 77, "a*": 0, "b*": 2, "C*": 2}, "sunlight_absorbed_by_an_opaque_piece_percent": 44, "daylight_through_a_10_nm_film_percent": 24, "width_of_hyperbolic_range_eV": 0.0, "absorption_of_a_small_sphere_in_water_um2_per_um3": {"400 to 700 nm": 16, "700 to 1350 nm": 5.5}, "mean_interband_ε2_from_800_to_2500_nm": 28}, "ground_state": {"method": "r²SCAN", "program": "dft", "energy_above_hull_meV_per_atom": 12, "magnetic_order": "none"}, "notes_on_the_results": {"notes": ["The free electrons' plasma energy is 3.86 eV (4.7 along a, 4.2 along b and 2.3 along c). The plasmon is given for light polarised along a, where the crystal conducts best. That polarisation's ε₁ first rises through zero at 1.52 eV, but with an ε₂ of 14 that is too damped to count as a plasmon. The lowest zero that is sharp, or has little loss, is the plasmon at 13.14 eV.", "For light polarised along a, the ε₂ of the transitions between bands is already over 1 at 0.3 eV, the lowest energy that is looked at, so no onset is given. A clear window, in which it stays under 1 just above the plasmon, is looked for only where the plasmon lies under 5 eV.", "At 633 nm, by axis, ε is 5.6 + 14i along a, −6.9 + 13i along b and 6.7 + 30i along c. Depending on the polarisation, it reflects 43% along a, 60% along b and 57% along c, a contrast of 17 points.", "The absorption of a small sphere of it in water has no strong, clear peak between 0.5 and 5 eV, but rises to 61 μm² per μm³ by 5 eV. The sphere's plasmon needs ε₁ near −3.5 and a small ε₂.", "From 0.33 eV to 3.77 eV, ε₁ is negative for one polarisation and positive for another, and that is the widest of several such stretches. But to count as hyperbolic it has to be larger in size than ε₂ in both, and no such range is 0.05 eV wide. Within that stretch it comes nearest at 0.87 eV, where ε is −18 + 25i along a, −9.2 + 41i along b and 16 + 22i along c."]}, "run_times": {"this_property": ["r²SCAN single point with independent-particle optics (10 atoms, 294 k-points, 147-point k-mesh for the optics, 165 bands, k·p interpolation between the k-points): 1.9 min on 4 vCPUs (AMD EPYC)."]}}